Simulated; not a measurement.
{"formula": "Li2Mn5O10", "space_group": "P-1", "property": "effective masses", "method": {"name": "r²SCAN+U without spin–orbit coupling or phonons, as the bare bands' conductivity masses, averaged over each edge's carriers at 300 K", "program": "The DFT code and BoltzTraP2 26.3.1"}, "notes": ["A carrier's mass is the harmonic mean over directions.", "The distance to the next band is the least at one k-point, among the states within 0.1 eV of the edge.", "The moments are held in their order, which a real crystal may have lost at 300 K. Another order, even of nearly the same energy, can halve or double a heavy mass.", "Values are capped at 50 mₑ. A heavier mass is only rough, and the interpolation's noise can make it far too light.", "These masses can depend strongly on the U, and with the same U two codes differed by a quarter in one of our tests. Real carriers in such a crystal may hop as small polarons, which are left out.", "The remaining notes are on the crystal's structure and ground state.", "In our tests on oxides, the gap in r²SCAN with a U missed measured ones by 0.5 eV on average, and was about as often too wide as too narrow.", "r²SCAN+U can choose the wrong magnetic order, or give one to a crystal that really has none."], "caution": "Some of these results are doubtful; see the notes after them.", "structure": {"cell": {"a": 4.933, "b": 5.333, "c": 7.524, "alpha": 110.22, "beta": 100.44, "gamma": 101.8}, "sites": [["Li", "2i", 0.4553, 0.7347, 0.5925], ["Mn", "1a", 0, 0, 0], ["Mn", "2i", 0.1007, 0.2062, 0.6839], ["Mn", "2i", 0.3063, 0.6055, 0.1099], ["O", "2i", 0.0498, 0.5686, 0.8583], ["O", "2i", 0.1157, 0.8484, 0.5556], ["O", "2i", 0.2275, 0.9384, 0.2316], ["O", "2i", 0.3399, 0.2459, 0.9406], ["O", "2i", 0.457, 0.3931, 0.6677]], "relaxed_in": "r²SCAN+U (U = 1.7 eV on Mn)", "starting_structure": "a calculated one from the Alexandria database"}, "values": {"electron_mass_mₑ": 3.3, "electron_masses_by_direction_mₑ": {"along [110]": 1.4, "at 3° from [1−10]": 4.8, "normal to the ab plane": "over 50"}, "electron_density_of_states_mass_mₑ": 5.9, "effective_density_of_conduction_states_at_300_K_per_cm3": 3.6e+20, "distance_to_the_next_conduction_band_of_its_spin_eV": 0.01, "hole_mass_mₑ": 8.3, "hole_masses_by_direction_mₑ": {"at 2° from [110]": 2.8, "at 3° from [1−10]": "over 50", "normal to the ab plane": "over 50"}, "hole_density_of_states_mass_mₑ": 10, "effective_density_of_valence_states_at_300_K_per_cm3": 8e+20, "distance_to_the_next_valence_band_of_its_spin_eV": 0.68}, "ground_state": {"method": "r²SCAN+U", "program": "dft", "energy_above_hull_meV_per_atom": 50, "magnetic_order": "antiferromagnetic"}, "notes_on_the_results": {"notes": ["Electrons: 1.41 mₑ along [110], 4.75 at 3° from [1−10] and 750 normal to the ab plane, with a harmonic mean of 3.25. Their density-of-states mass, with all bands and valleys, is 5.87 mₑ. At the edge's own wavevector, the next band of its spin lies 0.22 eV higher. Among the states within 0.1 eV of the edge, that vertical distance falls to about 0.01 eV.", "Holes: 2.83 mₑ at 2° from [110], 110 at 3° from [1−10] and 3700 normal to the ab plane, with a harmonic mean of 8.26. Their density-of-states mass, with all bands and valleys, is 10.1 mₑ. At the edge's own wavevector, the next band of its spin lies 0.97 eV lower. Among the states within 0.1 eV of the edge, that vertical distance falls to about 0.68 eV.", "The gap of these bands, 1.13 eV, is well under HSE06's, 1.97, but HSE06 can overstate the gaps of such compounds, so either may be the nearer.", "The magnetic cell is twice as large as the crystal's primitive cell. That folds the bands, so the next band can be the same one, brought from another wavevector.", "The remaining notes are on the crystal's structure and ground state.", "Learned potentials relaxed some other structures of this formula and put them higher, and DFT didn't calculate them, so one may still be lower."], "on_the_method": {"known_error": "We have no test on magnets or on bands as narrow as its electrons' and holes', whose masses depend strongly on the functional and the U, and whose real carriers often hop as small polarons."}}, "run_times": {"this_property": ["r²SCAN+U single point with band energies, 6 runs (34 atoms, 120 k-points, spin-polarised): from 28 s (bands at 1 k-point) to 2.7 min (bands at 320 k-points) on 16 vCPUs (AMD EPYC), summing to 8.2 min.", "BoltzTraP2, band interpolation and Boltzmann transport (34 atoms, 8 bands, 378 irreducible k-points): 8 s on 4 vCPUs (AMD EPYC).", "Together these used 2.2 vCPU-hours."]}}